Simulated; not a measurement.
{"formula": "Y5HfIr6", "space_group": "Cmmm", "property": "Bader charges", "method": {"name": "r²SCAN, with Bader's analysis of the density", "program": "our DFT code", "known_error": "In our tests on over 100 crystals, our DFT code's and VASP's mean charges of an element differed by 0.01 e in the median, and by about 0.3 e at most, in perchlorates, where our DFT code's match a calculation with all the electrons."}, "notes": ["Sites are numbered by element in the order of the structure's list, and are given only where an element's atoms differ by 0.05 e or more.", "A Bader charge is not an oxidation state: in a salt it's usually smaller, and in an alloy it also counts how the atoms share the space.", "Our own script averages the atoms' charges, and gives any maximum of the density on a bond between two like atoms of a non-metal or metalloid to those atoms.", "Electrons between the atoms, as in an electride, count as an atom's unless the density has a maximum there.", "The values leave out spin–orbit coupling."], "structure": {"cell": {"a": 4.708, "b": 14.162, "c": 7.014}, "sites": [["Y", "2a", 0, 0, 0], ["Y", "4i", 0, 0.3339, 0], ["Y", "4j", 0, 0.3322, 0.5], ["Hf", "2d", 0, 0, 0.5], ["Ir", "4l", 0, 0.5, 0.2687], ["Ir", "8n", 0, 0.1601, 0.2574]], "relaxed_in": "r²SCAN", "starting_structure": "a calculated one from the Alexandria database"}, "values": {"mean_charges_e": {"Y": 1.69, "Hf": 1.8, "Ir": -1.71}, "charges_of_unlike_sites_e": {"Ir1": -1.65, "Ir2": -1.74}, "mean_basin_volumes_Å3": {"Y": 13.5, "Hf": 12.9, "Ir": 25.6}}, "ground_state": {"method": "r²SCAN", "program": "our DFT code", "energy_above_hull_meV_per_atom": 14, "magnetic_order": "none"}, "run_times": {"this_property": ["Our DFT code, r²SCAN single point with Bader charges (12 atoms, 384 k-points): 17 s on 16 vCPUs (AMD EPYC)."]}}